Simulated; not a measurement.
{"formula": "Sr2Cu(AsO4)2", "space_group": "C2/m", "property": "altermagnetism and spin splitting", "method": {"name": "r²SCAN+U (U = 3 eV on Cu)", "program": "dft", "known_error": "Its classing of a given order agreed with a second analysis for all 137 antiferromagnets in our tests, so it is as sure as the calculated order and structure."}, "notes": ["The remaining notes are on the crystal's structure and ground state.", "In our tests on ten oxides and oxychlorides of divalent Cu, the gap in r²SCAN with a U missed measured ones by 0.4 eV on average, and was from 1.0 too narrow to 0.4 too wide.", "r²SCAN+U can choose the wrong magnetic order, or give one to a crystal that really has none."], "structure": {"cell": {"a": 11.82, "b": 5.257, "c": 6.8, "beta": 108.74}, "sites": [["Sr", "4i", 0.3314, 0, 0.276], ["Cu", "2a", 0, 0, 0], ["As", "4i", 0.3553, 0, 0.787], ["O", "4i", 0.2139, 0, 0.6262], ["O", "4i", 0.4519, 0, 0.6556], ["O", "8j", 0.1297, 0.244, 0.0508]], "relaxed_in": "r²SCAN+U (U = 3 eV on Cu)", "starting_structure": "a calculated one, made by putting other elements into a structure from the Materials Project or the Crystallography Open Database and relaxing it with the learned potential PET-OMat"}, "values": {"is_altermagnet": false, "largest_spin_moment_within_a_sphere_μB": 0.71}, "ground_state": {"method": "r²SCAN+U", "program": "dft", "energy_above_hull_meV_per_atom": 9, "magnetic_order": "antiferromagnetic"}, "notes_on_the_results": {"notes": ["In the calculated order, spins are opposed in all of the Cu–Cu pairs at 5.26 Å and in half at 6.47 Å. The real crystal's pattern can be another.", "It isn't an altermagnet, since a translation takes one spin's atoms to the other's, which makes the two spins' bands the same at every k-point. None of the orders that were searched is one."]}}